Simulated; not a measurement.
{"formula": "Sr2Cu5Zn5", "space_group": "Pmmm", "property": "orbital make-up of the electronic states", "method": {"name": "r²SCAN, with Löwdin's projections of the states", "program": "our DFT code", "known_error": "In our tests on 61 crystals, our DFT code and VASP agreed within 0.05 eV on a centre and 1 point on a share nine times in ten, but another choice of orbitals often changes a share by 10 to 60% of itself, and typically moves a centre by 0.1 eV, or by 0.3 for an early metal's d and 0.7 for a metal's p."}, "notes": ["Our DFT code projects the states on free atoms' orbitals, made orthogonal by Löwdin's method, and our own script averages over energy, so counts and shares are approximate.", "A shell's centre is the mean energy of the middle 80% of its filled states, over all its element's atoms, and its marks are the means around their 10% and 90% points. Its count includes its share of the bonds, so a formally empty shell has one too.", "In our tests against measurement (in arXiv:1505.05245 and arXiv:2007.11150), r²SCAN put the d states of Zn and Cd 1.6 to 3.2 eV too high.", "Energies are from the Fermi level, and states are counted down to −12 eV, or −17 for Zn 3d. A shell may have gaps between its marks, so its centre is a mean and needn't be a level. Weight in a distant band can pull a mark far out, and the centre too.", "Densities of states are of both spins, and are converged to about 5%, except beside narrow peaks and in dips. Those at the Fermi level are averaged over about 0.1 eV, so beside a steep edge they take in its tail.", "The empty d shell of Sr is projected on for the shares, and not for the counts.", "The d shell of Sr is wide enough to take in part of the neighbours' states, so its weight at the Fermi level can be too high."], "caution": "Some of these results are doubtful; see the notes after them.", "values": {"filled_shells": {"Cu 3d": {"electrons_per_atom": 9.8, "centre_eV": -3.11, "lower_mark_eV": -3.9, "upper_mark_eV": -2.4}, "Zn 3d": {"electrons_per_atom": 10.0, "centre_eV": -7.55, "lower_mark_eV": -7.9, "upper_mark_eV": -7.2}}, "states_at_the_fermi_level_per_eV_per_atom": 0.39, "mean_states_per_eV_per_atom_in_ranges_from_the_fermi_level": {"−1.5 to 0 eV": 0.38, "−0.3 to 0 eV": 0.35, "0 to 0.3 eV": 0.42, "0 to 1.5 eV": 0.38}, "shares_at_the_fermi_level_percent": {"Sr 4d": 30, "Cu 3d": 8, "Zn 3d": 1, "the rest": 61}, "states_at_the_fermi_level_per_eV_per_atom_of_its_element": {"Sr 4d": 0.71, "Cu 3d": 0.078, "Zn 3d": 0.011}}, "structure": {"cell": {"a": 4.048, "b": 5.354, "c": 9.376}, "sites": [["Sr", "1a", 0, 0, 0], ["Sr", "1g", 0, 0.5, 0.5], ["Cu", "1d", 0.5, 0, 0.5], ["Cu", "4v", 0.5, 0.2469, 0.2515], ["Zn", "1f", 0.5, 0.5, 0], ["Zn", "2q", 0, 0, 0.3326], ["Zn", "2r", 0, 0.5, 0.1745]], "relaxed_in": "r²SCAN", "starting_structure": "a calculated one from the Alexandria database"}, "ground_state": {"method": "r²SCAN", "program": "our DFT code", "energy_above_hull_meV_per_atom": 28, "magnetic_order": "none"}, "notes_on_the_results": {"notes": ["Within 1.5 eV of the Fermi level the density of states, per eV and atom and averaged over about 0.1 eV, is highest (0.51) at +0.40 eV. Within 1.5 eV of the Fermi level it is lowest (0.29) at +1.35 eV.", "The rest of the states lies in shells that aren't named, such as most elements' outer s, or in no orbital, as between the atoms. At the Fermi level it is so large that the named shells are a poor description. Most metals' empty p shells aren't projected on, so their neighbours' counts and shares take in part of that weight."]}, "run_times": {"this_property": ["Our DFT code, r²SCAN single point with density of states, 2 runs (12 atoms, 252 k-points, 1,344-point k-mesh for the density of states): 26 to 38 s each on 16 vCPUs (AMD EPYC).", "Of these, the runs added for the analysis of the shells (methods run: r²SCAN) used 6.9 vCPU-minutes.", "Of these, the runs added for the analysis of the Fermi level (methods run: r²SCAN) used 10 vCPU-minutes.", "A calculation may also rest on runs that weren't added for it."]}}